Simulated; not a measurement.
{"subject": "Segregation of Ag in place of Al to the (112)[1-10] symmetric tilt boundary of CuAl2 (θ phase)", "series": ["Guests in place of Al at the (112)[1-10] symmetric tilt boundary of CuAl2 (θ phase), in which the guest changes", "Ag in place of Al at the grain boundaries of CuAl2 (θ phase), in which the boundary changes"], "method": "Plane-wave PAW r²SCAN, at a cutoff of 450 eV, with no spin–orbit coupling, zero-point energy or entropy. The periodic cell has 138 sites and one guest for every 0.83 nm² of the boundary, 9.8 Å from its images. Its size is fixed, and its second boundary, whose atoms are held, is 12.1 Å away. The learned potential PET-MAD proposed forms at the boundary from 124 starts. r²SCAN relaxed 13 of those forms, mostly the likeliest to be lowest. The perfect crystal, in a cell of 96 sites, was searched likewise. Throughout, the perfect crystal included, the guest replaces one Al atom. It may prefer another sort of site, which isn't compared here. A guest beside a vacancy wasn't tried, and a large one may lie lower there. Relaxations ran to 0.015 eV/Å, looser than the program's default, on 6 k-points with a Gaussian smearing of 0.25 eV. Each energy is a single point on 31 k-points, at a smearing of 0.15 eV, with a search for lower electronic states, extrapolated to no smearing. In those the program solves a few k-points and interpolates to the rest, which isn't its default, and the search's trials take a coarser mesh. The other cells' meshes are about as dense. The other methods are such single points on r²SCAN's lowest structures, scaled to their own volume of CuAl2: PBEsol (360 eV, lengths × 1.0011) and RPBE (360 eV, lengths × 1.0199). Neighbours are an element's atoms up to 1.25 times as far as its nearest. A Bader charge is left out where the program warned that the basins are ill-defined. A segregation energy is a form's energy less that of the guest's lowest form in the perfect crystal, so a negative one means that the boundary binds it. Whether the guest would dissolve or precipitate isn't tested.", "known_errors": "In our tests on 6 cases in conducting compounds, twice the area moved the lowest segregation energy by 0.03 eV on average (3% of the mean size, and at most 0.05 eV), and the change in the work of separation by 0.02 eV on average (2% of the mean size, and at most 0.03 eV). Harder searches on other potentials found a form over 0.05 eV lower, in the bulk or at the boundary, in 1 of 20 random cases, and on the faces in 1 of 20. The wider cells were of NiAl, RuAl and TiN, the searches were in those, ZrN and TaN, and neither had a silicide or an antisite.", "lab_check": "Too few measurements could be compared to pass or fail our segregation energies in conducting compounds. Against the only one, a loosely measured free energy in NiAl, r²SCAN bound the guest too strongly, by 438% of the measured size.", "clean_boundary": {"method": "r²SCAN", "crystal": "θ phase", "disorientation_deg": 59.03, "energy_J_m2": 0.232, "excess_volume_A": 0.06, "work_of_separation_J_m2": 2.27, "roomiest_hole_radius_A": 2.33, "roomiest_hole_radius_in_the_bulk_A": 1.85, "repeat_in_coincidence_cells": 2, "found_by": "A search of 14,672 trials on interatomic potentials, ranked by the learned PET-MAD, varied the grains' slide, the boundary's number of atoms and its repeat, at the crystal's composition. r²SCAN relaxed the lowest candidates, and this is the lowest of those that ended soundly, or the simplest that ties with it."}, "in_the_perfect_crystal": [{"form": "in place of Al", "r²SCAN": {"site_without_the_guest": {"neighbours": "4 Cu at a mean 2.56 Å and 11 Al at a mean 3.04 Å", "Voronoi_volume_A3": 15.6}, "guest_to_neighbours_A": {"Cu": [2.67, 2.67, 2.67, 2.67], "Al": [2.67, 2.87, 2.87, 3.01, 3.01, 3.01, 3.02, 3.16, 3.16, 3.29, 3.29]}, "guest_Voronoi_volume_A3": 16.1, "largest_move_of_the_host_A": 0.09, "guest_Bader_charge_e": -0.59}}], "at_the_boundary": [{"form": "in place of Al, 0.9 Å from the plane", "such_places_per_nm2": 1.21, "r²SCAN": {"site_without_the_guest": {"neighbours": "5 Cu at a mean 2.78 Å and 11 Al at a mean 3.05 Å", "Voronoi_volume_A3": 16.0}, "guest_to_neighbours_A": {"Cu": [2.66, 2.76, 2.79, 2.91, 3.08], "Al": [2.7, 2.72, 2.83, 2.83, 2.95, 2.98, 3.07, 3.27, 3.31, 3.32]}, "guest_Voronoi_volume_A3": 16.3, "largest_move_of_the_host_A": 0.16, "segregation_energy_eV": -0.56}}, {"form": "in place of Al, 1.1 Å from the plane", "such_places_per_nm2": 1.21, "r²SCAN": {"site_without_the_guest": {"neighbours": "3 Cu at a mean 2.55 Å and 10 Al at a mean 2.98 Å", "Voronoi_volume_A3": 15.9}, "guest_to_neighbours_A": {"Cu": [2.61, 2.69, 2.76, 3.04], "Al": [2.68, 2.78, 2.79, 2.87, 2.92, 2.99, 3.12, 3.14, 3.16, 3.28]}, "guest_Voronoi_volume_A3": 16.2, "largest_move_of_the_host_A": 0.2, "segregation_energy_eV": -0.48}}, {"form": "in place of Al, 1.0 Å from the plane (the roomiest site)", "such_places_per_nm2": 1.21, "r²SCAN": {"site_without_the_guest": {"neighbours": "3 Cu at a mean 2.65 Å and 9 Al at a mean 3.03 Å", "Voronoi_volume_A3": 17.6}, "guest_to_neighbours_A": {"Al": [2.61, 2.81, 2.88, 2.9, 2.96, 2.99, 3.0], "Cu": [2.65, 2.76, 2.8]}, "guest_Voronoi_volume_A3": 17.7, "largest_move_of_the_host_A": 0.12, "segregation_energy_eV": -0.41}}, {"form": "in place of Al, 0.2 Å from the plane", "such_places_per_nm2": 1.21, "r²SCAN": {"site_without_the_guest": {"neighbours": "3 Cu at a mean 2.48 Å and 9 Al at a mean 2.89 Å", "Voronoi_volume_A3": 14.9}, "guest_to_neighbours_A": {"Cu": [2.62, 2.63, 2.74], "Al": [2.69, 2.69, 2.75, 2.77, 2.78, 2.79, 2.96, 3.13, 3.22]}, "guest_Voronoi_volume_A3": 15.5, "largest_move_of_the_host_A": 0.29, "guest_Bader_charge_e": -1.06, "segregation_energy_eV": -0.4}}, {"form": "in place of Al, 0.2 Å from the plane", "such_places_per_nm2": 1.21, "r²SCAN": {"site_without_the_guest": {"neighbours": "5 Cu at a mean 2.62 Å and 6 Al at a mean 2.83 Å", "Voronoi_volume_A3": 15.3}, "guest_to_neighbours_A": {"Al": [2.56, 2.57, 2.69, 2.88, 2.94, 3.01], "Cu": [2.61, 2.62, 2.75, 2.76, 2.91]}, "guest_Voronoi_volume_A3": 15.8, "largest_move_of_the_host_A": 0.14, "guest_Bader_charge_e": -1.05, "segregation_energy_eV": -0.4}}, {"form": "in place of Al, 0.7 Å from the plane (the tightest site)", "such_places_per_nm2": 1.21, "r²SCAN": {"site_without_the_guest": {"neighbours": "6 Cu at a mean 2.57 Å and 6 Al at a mean 2.82 Å", "Voronoi_volume_A3": 13.7}, "guest_to_neighbours_A": {"Al": [2.57, 2.62, 2.66, 2.84, 2.93, 2.93], "Cu": [2.59, 2.61, 2.64, 2.7, 2.76, 2.8]}, "guest_Voronoi_volume_A3": 14.2, "largest_move_of_the_host_A": 0.2, "segregation_energy_eV": -0.37}}, {"form": "in place of Al, 0.2 Å from the plane", "such_places_per_nm2": 1.21, "r²SCAN": {"site_without_the_guest": {"neighbours": "3 Cu at a mean 2.46 Å and 9 Al at a mean 2.89 Å", "Voronoi_volume_A3": 14.9}, "guest_to_neighbours_A": {"Al": [2.56, 2.59, 2.71, 2.89, 2.92, 2.97, 2.98, 3.08, 3.1], "Cu": [2.58, 2.65, 2.65]}, "guest_Voronoi_volume_A3": 15.3, "largest_move_of_the_host_A": 0.14, "segregation_energy_eV": -0.37}}], "lowest_form": {"segregation_energy_eV": {"r²SCAN": -0.56, "PBEsol": -0.56, "RPBE": -0.54}, "agreement": "The methods agree on the sign. In r²SCAN, PBEsol and RPBE the boundary binds the guest. They span 0.02 eV, or 4% of the largest."}, "cohesion": {"method": "The cell is parted at the weakest cut that was found for the clean boundary (others may be as weak) by 13 Å of vacuum, with a dipole correction, and relaxed. The change in the work of separation is the guest's energy on the faces less that in its lowest form at the boundary (Rice and Wang's measure), so a positive one strengthens it and a negative one embrittles it. This is ideal brittle parting, with no plasticity, and it matters only as far as the guest gathers there. r²SCAN relaxed 7 of the potential's forms on the faces.", "lab_check": "Too few measurements could be compared to pass or fail our changes to cohesion in conducting compounds. r²SCAN had the right sign for 0 of 2 guests that mechanical tests find to strengthen NiAl's boundaries, or for 2 of 2 with the guest left where the cut finds it. No other compound was checked.", "doubts": ["Some of these results are doubtful; see the notes after them."], "with_the_guest_in_its_lowest_form_on_or_just_under_either_face": {"form": "in place of Al, 0.3 Å beneath the outermost plane of a face, though open to the vacuum", "r²SCAN": {"site_without_the_guest": {"neighbours": "5 Al at a mean 2.80 Å and 2 Cu at a mean 2.99 Å"}, "guest_to_neighbours_A": {"Al": [2.48, 2.65, 2.71, 2.78, 2.86], "Cu": [2.84, 3.04]}, "largest_move_of_the_host_A": 0.11, "change_in_work_function_eV": -0.18, "segregation_energy_eV": -0.74}, "change_in_work_of_separation_eV_per_guest": {"r²SCAN": -0.18, "PBEsol": -0.12, "RPBE": -0.27}, "at_this_coverage": {"r²SCAN": {"J_m2": -0.03, "percent_of_the_clean_work": -1.5}}, "agreement": "The methods agree on the sign. In r²SCAN, PBEsol and RPBE it lowers the work of separation of the boundary. They span 0.15 eV, or 56% of the largest."}, "with_the_guest_left_where_that_cut_finds_it": {"form": "in place of Al, 0.9 Å beneath the outermost plane of a face that ends in Al, though open to the vacuum", "r²SCAN": {"site_without_the_guest": {"neighbours": "2 Cu at a mean 2.51 Å and 6 Al at a mean 2.77 Å"}, "guest_to_neighbours_A": {"Cu": [2.56, 2.76], "Al": [2.57, 2.64, 2.66, 2.83, 2.91, 3.01]}, "largest_move_of_the_host_A": 0.12, "change_in_work_function_eV": 0.07, "segregation_energy_eV": -0.28}, "change_in_work_of_separation_eV_per_guest": {"r²SCAN": 0.28, "PBEsol": 0.25, "RPBE": 0.15}, "at_this_coverage": {"r²SCAN": {"J_m2": 0.05, "percent_of_the_clean_work": 2.4}}, "agreement": "The methods agree on the sign. In r²SCAN, PBEsol and RPBE it raises the work of this parting, which isn't the easiest. They span 0.13 eV, or 46% of the largest."}, "notes_on_the_results": {"doubts": ["Relaxed again without the guest, the host of the lowest form on the faces ends in another form, 0.13 eV below the clean parted cell in r²SCAN. The guest's energies there count from that host. If it takes that form only once the guest has gone, they're too high by as much.", "So its faces are metastable, and the value of a guest that disturbs them is unsure by up to about 0.7 eV."]}}, "structure": {"about": "The lowest form at the boundary, relaxed in r²SCAN, in Å, from the guest outwards. The boundary is normal to z.", "cell": [[8.487, 4.875, 0.0], [0.0, 9.75, 0.0], [0.0, 0.0, 24.134]], "atoms": "Ag 0.00 0.00 0.00; Cu 2.24 1.20 0.81; Al -2.24 0.50 -1.42; Al 0.95 -2.36 -0.96; Cu -1.62 -2.04 -0.92; Cu -2.32 1.25 0.90; Al -0.15 -2.32 1.61; Al -0.09 2.32 1.63; Cu -0.08 1.19 -2.65; Al 2.04 -0.10 -2.13; Al 1.24 2.52 -0.98; Al 2.60 -1.24 1.05; Cu -1.17 2.76 -0.70; Al 1.23 -0.01 3.03; Al -2.93 -1.11 1.07; Al -0.74 -1.22 -3.00; Al -1.45 0.01 3.08; Cu 4.05 -0.26 -0.57; Cu 2.02 -3.69 0.80; Cu 2.03 2.37 2.99; Cu -2.24 -3.65 0.89; Cu 1.98 -2.51 3.03; Cu -2.24 2.39 3.07; Cu -2.23 -2.45 3.05; Cu -0.11 -3.74 -2.68; Al -0.77 3.60 -2.96; Al -3.55 -1.39 -2.82; Al 2.09 2.47 -3.52; Al 2.80 3.73 1.03; Al 2.07 -2.54 -3.48; Al 4.24 2.18 -0.52; Al -0.06 4.81 0.36; Al -2.15 1.03 -4.20; Al 4.18 1.12 2.36; Al 0.78 -0.08 -4.91; Al -0.11 2.32 4.45; Cu 4.20 1.05 -2.71; Al -0.12 -2.55 4.45; Al -2.15 -4.50 -1.41; Cu -0.02 2.30 -4.89; Cu -0.02 -2.58 -4.89; Al 2.11 4.91 -1.80; Cu 2.01 -1.30 5.11; Al 4.12 -1.21 3.71; Cu -2.24 -1.27 5.16; Al -0.11 -0.03 5.77; Al 1.22 4.83 3.01; Al 2.77 1.13 5.11; Al -1.46 -4.87 3.07; Al 3.45 -0.15 -4.84; Al -3.02 1.16 5.15; Al -2.16 -1.31 -5.53; Al -2.15 -3.87 -4.22; Cu 2.00 3.57 5.08; Al 4.13 3.68 3.70; Al -2.86 -6.08 1.06; Cu 4.21 2.26 -4.84; Al 0.76 4.78 -4.89; Al -2.15 3.55 -5.54; Al -3.00 -3.71 5.13; Al 2.09 2.22 -6.31; Al -0.80 1.07 -6.96; Cu -0.03 -1.38 -6.96; Al 2.08 -2.65 -6.30; Cu 1.99 -0.10 7.19; Al -0.11 -4.90 5.76; Cu -2.24 -0.08 7.24; Al 3.43 4.73 -4.84; Al 1.20 2.28 7.17; Al 4.11 6.04 2.32; Al 1.19 -2.60 7.16; Cu 4.20 5.88 -2.71; Al -1.46 2.34 7.22; Al -3.64 -6.31 -2.74; Al -1.47 -2.53 7.24; Cu -0.03 3.50 -6.99; Al -3.51 1.03 -6.93; Al 4.13 -1.37 6.54; Al 2.10 -0.12 -7.61; Al 4.07 6.81 -0.47; Al -0.79 -3.82 -6.97; Cu 4.21 -1.41 -6.92; Cu -2.24 -6.16 5.14; Al 2.77 6.00 5.10; Al 4.12 3.51 6.53; Al -0.10 -0.16 8.57; Al -3.51 -3.84 -6.93; Al -2.15 -1.48 -8.36; Cu 4.21 3.47 -6.93; Cu 1.99 4.77 7.18; Al 4.12 1.17 7.85; Cu -2.24 -4.94 7.22; Cu -0.01 -0.17 -9.03; Al 2.08 4.76 -7.61; Al -2.15 3.39 -8.37; Al 0.75 2.23 -9.06; Al 0.75 -2.67 -9.05; Al 2.72 -1.47 9.08; Cu 4.20 7.14 -4.83; Cu -2.22 1.17 9.36; Cu 2.06 1.04 9.41; Al -0.11 4.60 8.55; Al -2.90 -1.25 9.34; Al 3.42 2.19 -9.00; Cu 4.22 -0.21 -9.01; Al 3.41 -2.68 -9.00; Al -2.16 1.03 -9.75; Al 2.74 3.44 9.09; Cu -0.05 4.70 -9.09; Cu -2.22 -3.74 9.36; Al -0.06 -2.62 9.98; Al -0.15 2.15 10.26; Al 2.12 -0.33 -10.44; Al -2.18 -3.80 -9.74; Al 4.11 6.03 7.86; Cu 4.20 4.68 -9.00; Al -0.68 -1.44 -10.98; Al 0.96 -0.36 11.11; Cu -0.06 1.00 -11.27; Cu 2.06 5.88 9.46; Al -2.95 -6.17 9.25; Al 4.13 1.76 10.63; Al -0.82 3.33 -11.04; Al 2.07 4.64 -10.42; Al -3.66 -1.47 -11.00; Cu 3.48 -0.69 11.24; Al -2.13 0.26 11.60; Cu -0.17 -3.85 -11.29; Cu -2.10 -2.44 11.52; Al 0.76 4.51 11.08; Cu 4.23 0.97 -11.18; Al 2.03 2.21 -11.77; Al 2.00 -2.74 -11.96; Cu 3.19 4.28 11.33; Al -2.24 -4.88 11.54; Al 4.22 6.58 10.63; Al -3.56 -6.44 -10.98; Cu 4.22 5.84 -11.18"}, "run_times": ["relaxations with the learned potential PET-MAD, which propose the guest's sites, 3 runs (96 to 138 atoms): 70 to 406 s each on 16 vCPUs (AMD EPYC, Intel Xeon).", "r²SCAN relaxation, 27 runs (96 to 138 atoms): 84 to 1,014 s each on 8 vCPUs (AMD EPYC, AMD EPYC 9755, Intel Xeon).", "r²SCAN single point, with a search for lower electronic states, in the DFT code, 2 runs (96 atoms): 338 to 375 s each on 8 vCPUs (AMD EPYC).", "PBEsol stresses of the perfect crystal, for its lattice, in the DFT code (6 atoms): 51 s on 16 vCPUs (AMD EPYC).", "PBEsol single point, with a search for lower electronic states, in the DFT code, 2 runs (96 atoms): 158 to 305 s each on 8 vCPUs (AMD EPYC, Intel Xeon).", "RPBE stresses of the perfect crystal, for its lattice, in the DFT code (6 atoms): 49 s on 16 vCPUs (AMD EPYC).", "RPBE single point, with a search for lower electronic states, in the DFT code, 2 runs (96 atoms): 138 to 330 s each on 8 vCPUs (AMD EPYC, Intel Xeon).", "r²SCAN single point, with a search for lower electronic states, in the DFT code (138 atoms): 32 s on one H100.", "r²SCAN single point, with a search for lower electronic states, in the DFT code, 12 runs (138 atoms): 345 to 1,998 s each on 16 vCPUs (AMD EPYC, AMD EPYC 9755, Intel Xeon).", "PBEsol single point, with a search for lower electronic states, in the DFT code, 3 runs (138 atoms): 269 to 331 s each on 16 vCPUs (Intel Xeon, Intel Xeon 6975P-C).", "PBEsol single point, with a search for lower electronic states, in the DFT code, 2 runs (138 atoms): 16 to 20 s each on one H100.", "RPBE single point, with a search for lower electronic states, in the DFT code, 3 runs (138 atoms): 193 to 657 s each on 16 vCPUs (AMD EPYC, Intel Xeon).", "RPBE single point, with a search for lower electronic states, in the DFT code (138 atoms): 16 s on one H200.", "r²SCAN single point, with a search for lower electronic states, in the DFT code (138 atoms): 51 s on one H200.", "RPBE single point, with a search for lower electronic states, in the DFT code, 2 runs (138 atoms): 23 to 24 s each on one H100.", "PBEsol single point, with a search for lower electronic states, in the DFT code (138 atoms): 28 s on one H200."]}